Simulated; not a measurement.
{"formula": "Sr2MgGe2O7", "space_group": "P-42_1m", "property": "band gap", "method": {"name": "HSE06, without phonons or spin–orbit coupling, but for the values that name the coupling", "program": "dft"}, "structure": {"cell": {"a": 8.175, "c": 5.318}, "sites": [["Sr", "4e", 0.1652, 0.6652, 0.4917], ["Mg", "2a", 0, 0, 0], ["Ge", "4e", 0.3572, 0.8572, 0.0505], ["O", "2c", 0, 0.5, 0.8168], ["O", "4e", 0.3616, 0.8616, 0.7261], ["O", "8f", 0.0816, 0.1783, 0.7949]], "relaxed_in": "r²SCAN", "starting_structure": "a calculated one from the Materials Project"}, "values": {"band_gap_eV": 5.49, "gap_type": "indirect", "valence_top_at": "Z", "conduction_bottom_at": "Γ", "least_direct_gap_eV": 5.58, "least_direct_gap_at": "Γ", "band_gap_with_spin_orbit_eV": 5.49}, "ground_state": {"method": "r²SCAN", "program": "dft", "energy_above_hull_meV_per_atom": 0, "band_gap_eV": 4.38, "magnetic_order": "none"}, "notes_on_the_results": {"notes": ["Spin–orbit coupling doesn't change the gap in r²SCAN on this structure, and so is taken not to change HSE06's."], "on_the_method": {"known_error": "In our tests on crystals other than halides to which it gave 4 to 6 eV, HSE06 missed 14 measured band gaps by 0.4 eV on average, nearly always too narrow, and 28 edges of absorption by as much, either way."}}, "run_times": {"this_property": ["HSE06 single point with band energies (24 atoms, 16 k-points, bands at 2 k-points): 43 s on 16 vCPUs (AMD EPYC).", "r²SCAN+SOC single point with band energies (24 atoms, 24 k-points, with a search for the band edges): 6.0 min on 16 vCPUs (AMD EPYC).", "Together these used 1.8 vCPU-hours.", "Of these, the runs added for a study of the band edges with spin–orbit coupling used 96 vCPU-minutes."]}}